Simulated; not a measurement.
{"formula": "EuBr2·6H2O", "space_group": "P321", "property": "relaxed structure and formation energy", "method": {"name": "r²SCAN+rVV10", "program": "dft", "known_error": "On molecular and organic crystals with hydrogen in our tests, none with a Hubbard U, it put 14 formation energies 0.1 eV per atom below their measured enthalpies, and made volumes 5% too small, on average. Its competing phases and elements may have used any of our builds. Put on one zero, their energies agreed within 0.13 meV per atom in nine of ten, but about one magnetic run in fifty ended in another state."}, "notes": ["A learned potential took the relaxation's first steps, and DFT finished it. No distortion of lower symmetry was looked for, except any that an order of spins or orbitals brings, so the crystal may be unstable against one.", "The hull is built from a list of measured and predicted phases of these elements, in the same method. Most of those were relaxed by a learned potential and then loosely by DFT, which in a few left the potential's cell as it was.", "The formation energy leaves out zero-point energy, which matters with so much hydrogen.", "A label such as O1 counts that element's sites, in the structure's order.", "Our list of phases has no other structure of this formula, so none was compared.", "r²SCAN can make the volume of a compound of divalent Eu 5% too small.", "r²SCAN+rVV10 can choose the wrong magnetic order, or give one to a crystal that really has none."], "caution": "Some of these results are doubtful; see the notes after them.", "structure": {"cell": {"a": 8.138, "c": 4.058}, "sites": [["Eu", "1a", 0, 0, 0], ["O", "3e", 0.3128, 0, 0], ["O", "3f", 0.7864, 0, 0.5], ["H", "6g", 0.0957, 0.4326, 0.0955], ["H", "6g", 0.109, 0.7673, 0.5214], ["Br", "2d", "1/3", "2/3", 0.4409]], "relaxed_in": "r²SCAN+rVV10", "before_relaxation": {"source": "a guess, made by putting other elements into another crystal's structure, and relaxing or resizing it with learned potentials", "space_group": "P321", "cell": {"a": 8.202, "c": 4.12}, "sites": [["Eu", "1a", 0, 0, 0], ["O", "3e", 0.3063, 0, 0], ["O", "3f", 0.789, 0, 0.5], ["H", "6g", 0.0969, 0.426, 0.0904], ["H", "6g", 0.1088, 0.7703, 0.5136], ["Br", "2d", "1/3", "2/3", 0.4216]]}}, "values": {"formation_energy_eV_per_atom": -1.266, "energy_above_hull_meV_per_atom": 0, "cohesive_energy_eV_per_atom": 3.67, "band_gap_eV": 0.19, "gap_is_direct": false, "least_direct_gap_eV": 0.21, "density_g_per_cm3": 3.0, "volume_Å3_per_atom": 11.08, "magnetic_order": "ferromagnetic", "kind_of_order_is_decided_in_this_method": false, "net_moment_μB_per_formula_unit": 7.0, "dimensions_of_bonding": 1, "is_polar": false, "nearest_neighbours_Å": {"O–H": 0.97, "H–Br": 2.37, "Eu–O": 2.55}, "neighbours": {"Eu": "9 O (3 at 2.55 and 6 at 2.67 Å) [EuO₉ tricapped trigonal prism]", "O1": "2 H at 0.97 Å (106° apart) and 1 Eu at 2.55 Å", "O2": "2 H at 0.98 Å (104° apart) and 2 Eu at 2.67 Å (Eu–O–Eu 99°)", "H1": "1 O at 0.97 Å, facing 1 Br at 2.38 Å (O–H···Br 164°)", "H2": "1 O at 0.98 Å, facing 1 Br at 2.37 Å (O–H···Br 164°)", "Br": "6 H (3 at 2.37 and 3 at 2.38 Å)"}, "lowest_mixture_of_other_formulas": [{"formula": "H2O", "space_group": "R-3", "share_of_atoms": 0.714, "formation_energy_eV_per_atom": -1.067, "structure_is_from": "the Materials Project"}, {"formula": "EuBr2·H2O", "space_group": "Pnma", "share_of_atoms": 0.286, "formation_energy_eV_per_atom": -1.741, "structure_is_by_analogy": true}], "energy_above_that_mixture_meV_per_atom": -6}, "notes_on_the_results": {"notes": ["The lowest orders that were compared lie within 1 meV per magnetic atom of each other, so in this method the crystal would order only below about 10 K, if at all, unless other pairs of spins couple more strongly.", "Through its 9 O, Eu shares faces with 2 Eu. That count leaves out Br.", "The strongest bonds, judged by their lengths, form chains and single Br atoms, and the shortest contact between those is H–Br at 2.37 Å. Between atoms other than H it is O–Br at 3.32 Å.", "The formation energy is relative to distorted bcc Eu (antiferromagnetic in r²SCAN+rVV10), O₂ molecules, H₂ molecules and solid Br₂.", "The relaxed crystal is itself among the listed phases, one built by analogy with a form of CaO₆H₁₂Br₂.", "The magnetic order is undecided, since the lowest states are too close to rank with confidence.", "The band gap is indirect, from A to Γ. Both edges of the gap belong to the majority spin. The least direct gap within one spin lies at Γ. r²SCAN puts europium's filled 4f states too high, so the real gap may be much wider than r²SCAN's."]}, "run_times": {"relaxation_and_ground_state": ["The learned potential PET-OMat, first guess at the structure, which DFT may not use (21 atoms): 8 s on 4 vCPUs (AMD EPYC).", "r²SCAN+rVV10 single point (21 atoms, 45 k-points, spin-polarised): 29 s on 4 vCPUs (Intel Xeon).", "r²SCAN+rVV10 single point, 7 runs (spin-polarised): from 6 s (21 atoms, 84 k-points, light settings) to 27 s (21 atoms, 96 k-points, light settings) on 16 vCPUs, summing to 94 s.", "r²SCAN+rVV10 relaxation, 4 runs (spin-polarised): from 15 s (21 atoms, 243 k-points, 2 steps) to 88 s (42 atoms, 126 k-points, 2 steps) on 16 vCPUs (Intel Xeon), summing to 2.3 min.", "r²SCAN+rVV10 single point with band energies, 2 runs (21 atoms, 252 k-points, spin-polarised): 9 s (bands at 12 k-points) and 32 s (bands at 91 k-points) on 16 vCPUs.", "Together these used 76 vCPU-minutes."]}}